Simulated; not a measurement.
{"formula": "WMoNi14", "space_group": "P4/mmm", "property": "orbital make-up of the electronic states", "method": {"name": "r²SCAN, with Löwdin's projections of the states", "program": "our DFT code", "known_error": "In our tests on 61 crystals, our DFT code and VASP agreed within 0.05 eV on a centre and 1 point on a share nine times in ten, but another choice of orbitals often changes a share by 10 to 60% of itself, and typically moves a centre by 0.1 eV, or by 0.3 for an early metal's d and 0.7 for a metal's p."}, "notes": ["Our DFT code projects the states on free atoms' orbitals, made orthogonal by Löwdin's method, and our own script averages over energy, so counts and shares are approximate.", "A shell's centre is the mean energy of the middle 80% of its filled states, over all its element's atoms, and its marks are the means around their 10% and 90% points. Its count includes its share of the bonds, so a formally empty shell has one too.", "Energies are from the Fermi level, and states are counted down to −12 eV, or −17 for W 5d and Mo 4d. A shell may have gaps between its marks, so its centre is a mean and needn't be a level. Weight in a distant band can pull a mark far out, and the centre too.", "Densities of states are of both spins, and are converged to about 5%, except beside narrow peaks and in dips. Those at the Fermi level are averaged over about 0.1 eV, so beside a steep edge they take in its tail.", "The rest of the states lies in shells that aren't named, such as most elements' outer s, or in no orbital, as between the atoms. Most metals' empty p shells aren't projected on, so their neighbours' counts and shares take in part of that weight.", "These states are calculated without spin–orbit coupling, which would split W 5d.", "The remaining notes are on the crystal's structure and ground state.", "r²SCAN can give a metal moments that are too large, or that the real one lacks, and can choose the wrong order."], "caution": "The crystal's structure or ground state is in some doubt; see the notes after the results.", "structure": {"cell": {"a": 5.039, "c": 6.96}, "sites": [["W", "1a", 0, 0, 0], ["Mo", "1c", 0.5, 0.5, 0], ["Ni", "1b", 0, 0, 0.5], ["Ni", "1d", 0.5, 0.5, 0.5], ["Ni", "2e", 0, 0.5, 0.5], ["Ni", "2f", 0, 0.5, 0], ["Ni", "8r", 0.2499, 0.2499, 0.2532]], "relaxed_in": "r²SCAN", "starting_structure": "a calculated one from the Alexandria database"}, "values": {"filled_shells": {"W 5d": {"electrons_per_atom": 5.0, "centre_eV": -3.96, "lower_mark_eV": -5.7, "upper_mark_eV": -1.3}, "Mo 4d": {"electrons_per_atom": 5.4, "centre_eV": -3.74, "lower_mark_eV": -5.6, "upper_mark_eV": -1.0}, "Ni 3d": {"electrons_per_atom": 8.8, "centre_eV": -2.19, "lower_mark_eV": -4.2, "upper_mark_eV": -0.6}}, "states_at_the_fermi_level_per_eV_per_atom": 0.85, "mean_states_per_eV_per_atom_in_ranges_from_the_fermi_level": {"−1.5 to 0 eV": 1.78, "−0.3 to 0 eV": 1.22, "0 to 0.3 eV": 0.64, "0 to 1.5 eV": 0.83}, "shares_at_the_fermi_level_percent": {"Ni 3d": 86, "Mo 4d": 6, "W 5d": 3, "the rest": 5}, "states_at_the_fermi_level_per_eV_per_atom_of_its_element": {"W 5d": 0.43, "Mo 4d": 0.79, "Ni 3d": 0.83}}, "ground_state": {"method": "r²SCAN", "program": "our DFT code", "energy_above_hull_meV_per_atom": 43, "magnetic_order": "ferromagnetic", "kind_of_order_is_decided_in_this_method": false}, "notes_on_the_results": {"notes": ["Within 1.5 eV of the Fermi level the density of states, per eV and atom and averaged over about 0.1 eV, is highest (2.44) at the lower end of that range. Within 1.5 eV of the Fermi level it is lowest (0.50) at the upper end of that range.", "The remaining notes are on the crystal's structure and ground state.", "The magnetic order is undecided, since the lowest states are too close to rank with confidence."]}, "run_times": {"this_property": ["Our DFT code, r²SCAN single point with density of states (16 atoms, 245 k-points, 1,690-point k-mesh for the density of states, spin-polarised): 2.0 min on 16 vCPUs (Intel Xeon)."]}}